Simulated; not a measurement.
{"formula": "Ca3YAg4", "space_group": "P4/mmm", "property": "Bader charges", "method": {"name": "r²SCAN, with Bader's analysis of the density", "program": "our DFT code", "known_error": "In our tests on over 100 crystals, our DFT code's and VASP's mean charges of an element differed by 0.01 e in the median, and by about 0.3 e at most, in perchlorates, where our DFT code's match a calculation with all the electrons."}, "notes": ["Sites are numbered by element in the order of the structure's list, and are given only where an element's atoms differ by 0.05 e or more.", "A Bader charge is not an oxidation state: in a salt it's usually smaller, and in an alloy it also counts how the atoms share the space.", "Our own script averages the atoms' charges, and gives any maximum of the density on a bond between two like atoms of a non-metal or metalloid to those atoms.", "Electrons between the atoms, as in an electride, count as an atom's unless the density has a maximum there."], "values": {"mean_charges_e": {"Ca": 1.34, "Y": 1.6, "Ag": -1.4}, "charges_of_unlike_sites_e": {"Ag1": -1.34, "Ag2": -1.46}, "mean_basin_volumes_Å3": {"Ca": 15.2, "Y": 17.1, "Ag": 33.9}}, "structure": {"cell": {"a": 3.672, "c": 14.682}, "sites": [["Ca", "1a", 0, 0, 0], ["Ca", "2g", 0, 0, 0.252], ["Y", "1b", 0, 0, 0.5], ["Ag", "2h", 0.5, 0.5, 0.1248], ["Ag", "2h", 0.5, 0.5, 0.3856]], "relaxed_in": "r²SCAN", "starting_structure": "a calculated one from the Alexandria database"}, "ground_state": {"method": "r²SCAN", "program": "our DFT code", "energy_above_hull_meV_per_atom": 23, "magnetic_order": "none"}, "run_times": {"this_property": ["Our DFT code, r²SCAN single point with Bader charges (8 atoms, 484 k-points): 18 s on 4 vCPUs (AMD EPYC)."]}}